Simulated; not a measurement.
{"formula": "Ca4GeBr5", "space_group": "C2/m", "property": "Bader charges", "method": {"name": "r²SCAN+rVV10, with Bader's analysis of the density", "program": "our DFT code", "known_error": "In our tests on over 100 crystals, our DFT code's and VASP's mean charges of an element differed by 0.01 e in the median, and by about 0.3 e at most, in perchlorates, where our DFT code's match a calculation with all the electrons."}, "notes": ["A Bader charge is not an oxidation state: in a salt it's usually smaller, and in an alloy it also counts how the atoms share the space.", "Our own script averages the atoms' charges, and gives any maximum of the density on a bond between two like atoms of a non-metal or metalloid to those atoms.", "Electrons between the atoms, as in an electride, count as an atom's unless the density has a maximum there.", "The remaining notes are on the crystal's structure and ground state.", "Without a U, r²SCAN+rVV10 can turn an insulating oxide or halide with moments into a metal.", "r²SCAN+rVV10 can give a metal moments that are too large, or that the real one lacks, and can choose the wrong order."], "structure": {"cell": {"a": 18.41, "b": 4.015, "c": 8.721, "beta": 105.97}, "sites": [["Ca", "4i", 0.1658, 0, 0.104], ["Ca", "4i", 0.4949, 0, 0.7477], ["Ge", "2a", 0, 0, 0], ["Br", "2c", 0, 0, 0.5], ["Br", "4i", 0.3311, 0, 0.1471], ["Br", "4i", 0.3287, 0, 0.658]], "relaxed_in": "r²SCAN+rVV10", "starting_structure": "a calculated one from the Alexandria database"}, "values": {"mean_charges_e": {"Ca": 1.49, "Ge": -1.88, "Br": -0.81}, "mean_basin_volumes_Å3": {"Ca": 14.3, "Ge": 42.5, "Br": 41.2}}, "ground_state": {"method": "r²SCAN+rVV10", "program": "our DFT code", "energy_above_hull_meV_per_atom": 54, "magnetic_order": "ferromagnetic"}, "run_times": {"this_property": ["Our DFT code, r²SCAN+rVV10 single point with Bader charges (10 atoms, 288 k-points, spin-polarised): 84 s on 16 vCPUs (Intel Xeon)."]}}